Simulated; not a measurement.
{"conductor": "Re (hcp)", "boundary": "(22-41)[1-100] symmetric tilt boundary", "disorientation_deg": 18, "series": ["The resistance of grain boundaries in Re (hcp): symmetric tilt about [1-100]", "The resistance of grain boundaries in Re (hcp): twins by 180° about the boundary's normal", "The resistance of the (22-41)[1-100] symmetric tilt boundary in hcp conductors"], "method": "Landauer transmission at zero bias between two semi-infinite perfect crystals, from plane-wave PAW DFT in our DFT code, in r²SCAN, PBEsol, LAK (the meta-GGA of Lebeda, Aschebrock and Kümmel) and PBEsol+SOC (with spin–orbit coupling), all on one structure. The junction's potential comes from a slab of 144 atoms, with about 15 Å or more of each crystal, k-points that span 38 Å or more, a Gaussian smearing of 0.1 eV and no search for lower electronic states. Each crystal's potential comes from a bulk run of its own. The plane waves fade out smoothly around 420 eV in r²SCAN, 330 eV in PBEsol, 570 eV in LAK and 330 eV in PBEsol+SOC. The conductance per area, G, is averaged over the electrons' energies at 300 K, with the atoms at rest, and is summed over 803 inequivalent k-points in r²SCAN, which the program refined. With G₁ and G₂ the perfect crystals' ballistic conductances, the specific resistance is 1/G − (1/G₁ + 1/G₂)/2, a formula that takes the arriving electrons' directions to be randomised. 1 fΩ m² is 10⁻¹⁵ Ω m². In r²SCAN, PBEsol, LAK and PBEsol+SOC we left out the program's second self-consistent run, at 300 K and on refined k-points.", "structure_found_by": "The clean boundary is flat, ordered and at 0 K. 6,757 trials on interatomic potentials, ranked by the learned potential PET-MAD, proposed its forms. r²SCAN relaxed the best in a periodic bicrystal, whose boundaries are about 13 Å apart, and this is the lowest that ended soundly, or the simplest that ties with it. It was then set between two perfect crystals at r²SCAN's lattice, which were held at the offset of that bicrystal's grains, and r²SCAN relaxed the 19 Å between them again, in a slab with about 7 Å or more of each.", "tests": "On 15 ordered grain boundaries in 11 conductors, 25 Å of each crystal in the slab changed the resistance by at most 0.5%. Relaxing a region about 10 Å thicker around each of those boundaries changed its resistance by at most 2%. As a second code, SIESTA with TBtrans repeated 200 of our smaller ordered boundaries in PBEsol, on the same structures and by the same formula. Of those, 95 had a guest, and 183 were drawn at random. It gave no result on 2 more. Our DFT code's whole resistance differed from SIESTA's by a median 1.3%, and by at most 20%.", "lab_check": "This method missed its lab check. As a share of what measured polycrystals show for each boundary crossed, which is itself uncertain by up to twofold, the median resistance of clean coincidence boundaries was about 90% in Al, 20% in Cu and 20% in Ni. Against less certain measurements it was about 50% in Au and 80% in Mo. Aluminium's coherent twin resisted 9 times as much as in its one measurement, in each of two programs. Earlier studies by this method missed too, as real boundaries in bulk metals resisted more than the calculated ones.", "doubts": ["Some of these results are doubtful; see the notes after them."], "results": {"r²SCAN": {"specific_resistance_fOhm_m2": 0.947, "conductance_per_fOhm_m2": 0.5444, "perfect_crystal's_ballistic_conductance_per_fOhm_m2": 1.12, "percent_of_channels_reflected": 51.5, "program's_estimate_of_the_k_sum's_error_in_the_conductance_percent": 0.8}, "PBEsol": {"specific_resistance_fOhm_m2": 0.895, "conductance_per_fOhm_m2": 0.569, "perfect_crystal's_ballistic_conductance_per_fOhm_m2": 1.16, "percent_of_channels_reflected": 50.9, "program's_estimate_of_the_k_sum's_error_in_the_conductance_percent": 0.8}, "LAK": {"specific_resistance_fOhm_m2": 1.08, "conductance_per_fOhm_m2": 0.4889, "perfect_crystal's_ballistic_conductance_per_fOhm_m2": 1.03, "percent_of_channels_reflected": 52.7, "program's_estimate_of_the_k_sum's_error_in_the_conductance_percent": 0.8}, "PBEsol+SOC": {"specific_resistance_fOhm_m2": 1.09, "conductance_per_fOhm_m2": 0.468, "perfect_crystal's_ballistic_conductance_per_fOhm_m2": 0.957, "percent_of_channels_reflected": 51.1, "program's_estimate_of_the_k_sum's_error_in_the_conductance_percent": 0.9}}, "range_across_methods_as_percent_of_their_mean": 19.6, "resistivity_that_one_such_boundary_across_a_line_every_10_nm_would_add_uOhm_cm": {"r²SCAN": 9.47, "PBEsol": 8.95, "LAK": 10.8, "PBEsol+SOC": 10.9}, "copper_calculated_likewise": {"boundary": "Σ5 (210)[001] symmetric tilt boundary", "specific_resistance_fOhm_m2": {"r²SCAN": 0.142, "PBEsol": 0.14, "LAK": 0.146}, "this_boundary's_over_that": {"r²SCAN": 6.7, "PBEsol": 6.4, "LAK": 7.4}}, "the_boundary": {"about": "In r²SCAN, for the clean boundary in the periodic bicrystal. A bond joins atoms within 3.32 Å. An atom is disturbed if its neighbours lie, as a root mean square, over a tenth of the shortest bond from their places in either grain.", "lattice_constants_A": [2.758, 2.758, 4.462], "energy_J_m2": 1.656, "excess_volume_A3_per_A2": 0.21, "repeat's_area_A2": 43.1, "the_boundary's_plane_is": "a glide plane", "disturbed_atoms_per_nm2": 32.5, "net_bonds_missing_per_nm2": 2.3, "shortest_distances_A": {"bicrystal": {"Re–Re": 2.53}, "bulk": {"Re–Re": 2.74}}}, "its_electrons": {"method": "r²SCAN", "percent_reflected_at_0.15_eV_below_the_Fermi_level_at_it_and_0.15_eV_above": [51, 51, 53], "least_and_most_Bader_charge_e": {"between_the_crystals": {"Re": [-0.11, 0.03]}, "in_the_lower_crystal": {"Re": 0.0}}}, "structure": {"repeat_in_the_plane_A": [[4.7775, 0.0, 0.0], [-2.3887, 9.0298, 0.0]], "lower_crystal": {"fills_the_heights_below_A": 3.512, "vectors_A": [[4.7775, 0.0, 0.0], [-2.3887, 9.0298, 0.0], [0.0, -4.4096, 0.6815]], "atoms_A": [["Re", 0.398, -1.102, 6.749], ["Re", 1.991, 1.102, 6.409]]}, "atoms_between_A": [["Re", 1.993, 0.676, 3.704], ["Re", -1.993, 7.524, 4.04], ["Re", -0.397, 5.304, 4.355], ["Re", 2.788, 3.093, 4.691], ["Re", 4.385, 0.882, 5.078], ["Re", 0.389, 7.736, 5.411], ["Re", 2.001, 5.512, 5.71], ["Re", 0.4, 3.312, 6.034], ["Re", 1.991, 1.094, 6.466], ["Re", -2.0, 7.949, 6.791], ["Re", -0.386, 5.72, 7.057], ["Re", 2.794, 3.509, 7.364], ["Re", 4.376, 1.303, 7.865], ["Re", 0.382, 8.189, 8.176], ["Re", 1.999, 5.936, 8.411], ["Re", 0.436, 3.69, 8.7], ["Re", 1.992, 1.507, 9.281], ["Re", -2.021, 8.402, 9.583], ["Re", -0.374, 6.144, 9.746], ["Re", 2.879, 3.948, 9.983], ["Re", -0.43, 1.741, 10.673], ["Re", 0.373, 8.504, 11.017], ["Re", 2.067, 6.366, 11.121], ["Re", 0.586, 4.235, 11.285], ["Re", 1.852, 1.725, 12.113], ["Re", -2.087, 8.707, 12.485], ["Re", 3.066, 3.919, 12.511], ["Re", -0.375, 6.382, 12.512], ["Re", 2.014, 6.382, 13.804], ["Re", 0.677, 3.919, 13.804], ["Re", 0.302, 8.707, 13.831], ["Re", 4.241, 1.725, 14.202], ["Re", 2.975, 4.235, 15.031], ["Re", -0.321, 6.366, 15.194], ["Re", -2.016, 8.504, 15.299], ["Re", 1.958, 1.741, 15.642], ["Re", 0.49, 3.948, 16.333], ["Re", 2.015, 6.144, 16.569], ["Re", 0.367, 8.402, 16.732], ["Re", -0.397, 1.507, 17.034], ["Re", 2.825, 3.69, 17.616], ["Re", -0.39, 5.936, 17.905], ["Re", -2.007, 8.189, 18.14], ["Re", 1.988, 1.303, 18.451], ["Re", 0.405, 3.509, 18.951], ["Re", 2.003, 5.72, 19.259], ["Re", 0.389, 7.949, 19.524], ["Re", 4.38, 1.094, 19.849], ["Re", 2.789, 3.312, 20.282], ["Re", -0.388, 5.512, 20.605], ["Re", -2.0, 7.736, 20.904], ["Re", 1.996, 0.882, 21.237], ["Re", 0.399, 3.093, 21.625], ["Re", 1.991, 5.304, 21.96], ["Re", 0.396, 7.524, 22.275], ["Re", 4.381, 0.676, 22.612]], "upper_crystal": {"fills_the_heights_above_A": 22.803, "vectors_A": [[-4.7775, 0.0, 0.0], [2.3887, -9.0298, 0.0], [0.0, 4.4096, 0.6815]], "atoms_A": [["Re", 1.991, 10.132, 19.907], ["Re", 0.398, 7.927, 19.566]]}}, "notes_on_the_results": {"doubts": ["Few or none of the search's random starts led straight to this form, so a lower one may well exist."]}, "run_times": ["r²SCAN relaxation between two leads, in our DFT code (98 atoms): 216 s on 32 vCPUs (AMD EPYC 9755).", "r²SCAN transmission in our DFT code (144 atoms): 4,006 s on 32 vCPUs (AMD EPYC).", "PBEsol transmission in our DFT code (144 atoms): 6,406 s on 32 vCPUs (Intel Xeon).", "LAK transmission in our DFT code (144 atoms): 6,170 s on 32 vCPUs (AMD EPYC).", "PBEsol+SOC transmission in our DFT code (144 atoms): 842 s on one H100."]}